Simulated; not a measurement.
{"formula": "CaMoO4", "space_group": "I4_1/a", "property": "an insulator's gap by GW with its levels iterated, and r²SCAN's screening held", "method": {"name": "evGW₀, starting from the crystal as relaxed in r²SCAN", "program": "VASP 6.6.1; our DFT code", "as_run": ["evGW₀, by VASP on top of our DFT code's G₀W₀, on the structure that r²SCAN relaxed in our DFT code, without spin–orbit coupling or phonons. The levels in G are iterated, while the orbitals and the screening stay r²SCAN's."], "by_quantity": ["band gap, least direct gap: evGW₀"], "in_general": "The quasiparticle levels are put back into the Green's function until they reproduce themselves, while the orbitals and the screening stay r²SCAN's. That suits s and p semiconductors, and fails where r²SCAN's bands are poor. Spin–orbit coupling and phonons are left out. On nine simple solids it missed measured gaps, with phonons' effect removed, by 0.1 eV on average and 0.4 at worst. Our DFT code calculates the first step and VASP the further cycles. Our own scripts extrapolate the first step in plane waves and k-points, add the cycles' change, and interpolate onto denser bands."}, "notes": ["evGW₀, by VASP on top of our DFT code's G₀W₀, on the structure that r²SCAN relaxed in our DFT code, without spin–orbit coupling or phonons. The levels in G are iterated, while the orbitals and the screening stay r²SCAN's."], "caution": "Some of these results are doubtful; see the notes after them.", "structure": {"origin_choice": 2, "cell": {"a": 5.226, "c": 11.383}, "sites": [["Ca", "4a", 0, 0.25, 0.125], ["Mo", "4b", 0, 0.25, 0.625], ["O", "16f", 0.1506, 0.0075, 0.7097]], "relaxed_in": "r²SCAN", "starting_structure": "a measured one from the Crystallography Open Database"}, "values": {"band_gap_by_evGW₀_in_eV": 6.04, "least_direct_gap_by_evGW₀_in_eV": 6.04}, "notes_on_the_results": {"notes": ["Band gap by evGW₀: 6.04 eV, direct, at Γ. Other k-points, in another valley or along a flat band, lie so near an edge in energy that whether the gap is direct is too close to tell.", "Between the two edge states r²SCAN gives a gap of 3.80 eV, one step of GW from it gives 5.71 and evGW₀ gives 6.04.", "One step keeps only the share Z of the correction, 0.76 at the top and 0.79 at the bottom, and iterating the levels restores part of the rest.", "Convergence: the first step is our DFT code's, extrapolated in its k-mesh and basis, with a remainder that is fitted to higher cutoffs in small cells. What the cycles add to it is VASP's, on 16 k-points with the screening cut off at 100 eV. The numerical error is about ±0.09 eV, its largest part from the first step's extrapolations."], "on_the_method": {"caveats": ["The numerical error is about ±0.09 eV, its largest part from the first step's extrapolations."], "uncertainty_of_the_calculation": {"band gap": "0.09 eV"}}}, "run_times": {"this_calculation": ["Our DFT code, G₀W₀@r²SCAN quasiparticle energies with their ground state, 5 runs (12 atoms): from 36 s (2×2×2 k-mesh, 401 bands, 100 eV screening cutoff) to 3.5 min (2×2×2 k-mesh, 796 bands, 165 eV screening cutoff) on 4 vCPUs (Intel Xeon), summing to 10 min.", "Our DFT code, G₀W₀@r²SCAN quasiparticle energies with their ground state (12 atoms, 2×2×2 k-mesh, 1,528 bands, 260 eV screening cutoff): 4.6 min on 16 vCPUs (Intel Xeon).", "Our DFT code, r²SCAN single point with band energies (12 atoms, 75 k-points, bands at 4 k-points): 4 s on 4 vCPUs (Intel Xeon)."]}}